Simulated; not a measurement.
{"layers_of": "IrCp", "formula": "IrC5H5", "series": "Only the coverage changes.", "abbreviations": {"Cp": "cyclopentadienyl, C5H5"}, "face": "IrSi(011)", "about": "Part of a network of reactions for the thermal atomic layer deposition of IrSi on itself. The slab was cut from the crystal at rev-vdW-DF2's lattice (a = 5.556, b = 3.295, c = 6.265 Å), and is 7.4 Å thick, with its lowest 50% of atoms held and Si outermost. In rev-vdW-DF2 it had the lowest surface energy, by only 1 to 3%, of 38 endings of 9 low-index faces that aren't polar, each in its smallest cell, at chemical potentials midway between those of the film's equilibria with its two neighbouring solids. In rev-vdW-DF2's tests of this slab with Cl, CO and an adatom, a finer k-mesh than the energies' moved an energy of adsorption by up to 0.03 eV (1.6%), and more held layers by 0.07 eV (4.1%), where the percentages are of those energies' mean size.", "method": "Plane-wave PAW DFT in our DFT code. rev-vdW-DF2 made the structures and vibrations, from starts that learned potentials proposed, and r²SCAN+rVV10, optB88-vdW and RPBE are single points on those structures. optB88-vdW is close kin to rev-vdW-DF2, so their agreement shows little. RPBE has no dispersion, so it binds large fragments too weakly, to the slab and to each other. A star marks what is adsorbed. Energies are electronic, with no zero-point energy unless they say so. PET-MAD ran with D3 dispersion. The slab is Ir48Si48, with its lowest 48 atoms held, in a cell of 1.57 nm² by 27.5 Å, with a dipole correction. Its k-mesh is 2×2 shifted for structures and 2×2 shifted for energies, which are extrapolated from a Gaussian smearing of 0.2 eV. Each energy had a search for lower electronic states. rev-vdW-DF2's also tested for a magnet, and the other methods have spin only where it found one. Each layer is the lowest that was found with every copy whole and touching the slab, and with no atom of the slab over about 1.8 Å from its site. It has to repeat with the cell, so an order that doesn't fit is missed. Copies may not come within bonding distance, of about 1.25 single bonds, except by metal, Si or B atoms, or as bare P. Nothing here tests a layer against breaking up, or against a compound of the film. The cell holds only a few copies, and some counts can't pack evenly in it. So where the binding jumps, and by how much, depends on the cell as well as on the ligand. ", "known_errors": ["Against 9 binding energies of H, O and small molecules on Ru, Rh and Ir, derived from measurements, the mean absolute error was 0.33 eV (29% of the mean size) in rev-vdW-DF2, 0.49 (43%) in r²SCAN+rVV10, 0.33 (29%) in optB88-vdW and 0.29 (25%) in RPBE. In rev-vdW-DF2, all of them were too strong. RPBE's error is mostly that of NH₃ and two alkanes, which it binds too weakly or not at all. In rev-vdW-DF2, 7 differences between them of over 0.2 eV (0.61 on average) were 25% off, and 100% had the right sign. So rev-vdW-DF2 missed our pass mark (0.2 eV and 25%, with differences under 50% off and 85% right in sign). Trends between faces are barely tested. No measured case had a halogen, a precursor or a large ligand, or was on Mo or a compound.", "Against the 7 densest layers seen in vacuum on Ru and Rh, the mean absolute error was 0.10 of a layer (17% of the mean size) in rev-vdW-DF2, 0.14 (23%) in r²SCAN+rVV10, 0.10 (17%) in optB88-vdW and 0.08 (14%) in RPBE. Ours end where one more molecule binds by under 30 kT, partly at assumed temperatures, and Cl's and Br's were 56% and 31% too dense in rev-vdW-DF2, though slow sticking may limit the measured ones. Against 2 measured falls of binding with coverage on Ru, the mean absolute error was 0.18 eV (41% of the mean size) in rev-vdW-DF2, 0.15 (34%) in r²SCAN+rVV10, 0.18 (40%) in optB88-vdW and 0.07 (16%) in RPBE. So rev-vdW-DF2 met our pass mark (20% in the layers, and 0.2 eV and 50% in the falls). No measured case was of a large ligand, or on Mo or a compound.", "For 42 random fragments and faces, a search twice as long from another seed differed by 0.010 eV a copy on average over 216 counts (4% of their mean change with coverage), and 0.24 at worst, where no atom of the slab had moved by over 0.8 Å. Where one had, it was 0.037 eV a copy on average over 69 counts (11% of their mean change with coverage), and 0.23 at worst.", "In 54 random cases with no spin in the narrower cells, VASP's r²SCAN+rVV10 gave the changes in a copy's mean energy with coverage within 0.011 eV of this program's on average (2.4% of their mean size), and 0.05 eV at worst."], "search": "At each count the learned potential PET-MAD began 64 to 112 relaxations, of ordered and random arrangements and of changes to the lowest. Another learned potential also ranked the lowest, with short anneals. DFT relaxed up to 4 of each count, and a lower one may exist.", "reaction": "Ir(solid) + 5 CH4(g) → Ir(Cp)* + 7.5 H2(g)", "how_to_read": "A further copy's energy is the mean for those added since the row before. Structures have z from the clean slab's highest atom, and leave out H. Distances between copies leave out H.", "clean_face_in_rev-vdW-DF2": {"sides_Å": [[13.18, 0.0], [-5.57, 11.94]], "repeats_of_its_smallest_cell": 4, "work_function_eV": 4.95, "highest_atoms_Å": "Si 3.93 8.14 -1.54; Si -0.75 11.13 -1.54; Si 8.62 5.16 -1.54; Si 0.13 2.17 -1.54; Si 5.28 11.49 -1.54; Si 6.16 2.53 -1.54; Si -3.21 8.50 -1.54; Si 1.47 5.52 -1.54; Ir 6.87 0.32 -0.82; Ir 2.18 3.30 -0.82; Ir 5.99 9.27 -0.82; Ir -2.50 6.29 -0.82; Ir 1.63 7.85 -0.82; Ir -3.06 10.84 -0.82; Ir 6.31 4.87 -0.82; Ir 11.00 1.88 -0.82; Ir 7.51 11.87 -0.60; Ir 8.39 2.92 -0.60; Ir -0.98 8.88 -0.60; Ir 3.71 5.90 -0.60; Ir 3.34 10.33 -0.60; Ir 4.22 1.38 -0.60; Ir 8.02 7.35 -0.60; Ir -0.47 4.36 -0.60; Si 1.00 10.04 0.00; Si 1.89 1.09 0.00; Si 5.69 7.06 0.00; Si 10.38 4.07 0.00; Si 9.12 0.68 0.00; Si 4.43 3.66 0.00; Si 8.24 9.63 0.00; Si -0.25 6.65 0.00"}, "layers": [{"copies": 1, "per_nm²": 0.6, "each_further_copy_eV": {"rev-vdW-DF2": 4.76, "r²SCAN+rVV10": 5.08, "optB88-vdW": 4.86, "RPBE": 5.71, "range": "0.95 eV, 19% of their mean size (0.32 eV without RPBE)", "signs": "agree"}, "in_rev-vdW-DF2": {"copies_by_their_bonds": {"Ir to 2 Ir and 2 Si": 1}, "bonds_to_the_slab_Å": {"Ir–Ir": "2.79 to 2.80", "Ir–Si": "2.33 to 2.35"}, "mean_bader_charge_e": -0.43, "work_function_eV": 4.25, "largest_move_of_a_slab_atom_Å": 0.2, "structure_Å": "Ir -1.72 5.41 1.55; C -3.02 5.67 3.30; C -2.09 6.77 3.26; C -0.77 6.23 3.42; C -0.87 4.81 3.54; C -2.27 4.46 3.49"}}, {"copies": 2, "per_nm²": 1.3, "each_further_copy_eV": {"rev-vdW-DF2": 4.74, "r²SCAN+rVV10": 5.09, "optB88-vdW": 4.79, "RPBE": 5.82, "range": "1.08 eV, 21% of their mean size (0.35 eV without RPBE)", "signs": "agree"}, "mean_of_all_copies_eV": {"rev-vdW-DF2": 4.75, "r²SCAN+rVV10": 5.08, "optB88-vdW": 4.83, "RPBE": 5.76}, "in_rev-vdW-DF2": {"copies_by_their_bonds": {"Ir to 2 Ir and 2 Si": 2}, "bonds_to_the_slab_Å": {"Ir–Ir": "2.75 to 2.87", "Ir–Si": "2.33 to 2.36"}, "to_the_nearest_other_copy_Å": "3.76", "mean_bader_charge_e": -0.49, "work_function_eV": 3.91, "largest_move_of_a_slab_atom_Å": 0.27, "structure_Å": "Ir -1.86 5.45 1.53; C -3.39 5.82 3.06; C -2.53 6.98 2.98; C -1.22 6.58 3.39; C -1.25 5.18 3.69; C -2.59 4.71 3.51; Ir 2.88 2.41 1.51; C 2.33 1.51 3.47; C 1.46 2.62 3.17; C 2.27 3.81 3.12; C 3.62 3.43 3.40; C 3.67 2.01 3.58"}}, {"copies": 3, "per_nm²": 1.9, "each_further_copy_eV": {"rev-vdW-DF2": 4.69, "r²SCAN+rVV10": 5.09, "optB88-vdW": 4.69, "RPBE": 5.82, "range": "1.13 eV, 22% of their mean size (0.40 eV without RPBE)", "signs": "agree"}, "mean_of_all_copies_eV": {"rev-vdW-DF2": 4.73, "r²SCAN+rVV10": 5.09, "optB88-vdW": 4.78, "RPBE": 5.78}, "in_rev-vdW-DF2": {"copies_by_their_bonds": {"Ir to 2 Ir and 2 Si": 3}, "bonds_to_the_slab_Å": {"Ir–Ir": "2.75 to 2.87", "Ir–Si": "2.33 to 2.36"}, "to_the_nearest_other_copy_Å": "3.68 to 3.78", "mean_bader_charge_e": -0.52, "work_function_eV": 3.69, "largest_move_of_a_slab_atom_Å": 0.31, "structure_Å": "Ir 6.60 8.42 1.50; C 5.96 9.98 2.93; C 7.23 9.51 3.39; C 7.11 8.11 3.70; C 5.75 7.72 3.46; C 5.03 8.87 2.97; Ir -1.86 5.39 1.51; C -3.26 5.55 3.19; C -2.58 6.81 3.05; C -1.18 6.59 3.32; C -0.99 5.19 3.58; C -2.28 4.55 3.52; Ir 1.91 11.39 1.52; C 0.63 12.51 2.95; C 2.00 12.84 3.23; C 2.68 11.62 3.61; C 1.71 10.55 3.59; C 0.45 11.11 3.20"}}, {"copies": 4, "per_nm²": 2.5, "each_further_copy_eV": {"rev-vdW-DF2": 4.59, "r²SCAN+rVV10": 5.01, "optB88-vdW": 4.55, "RPBE": 5.93, "range": "1.38 eV, 27% of their mean size (0.46 eV without RPBE)", "signs": "agree"}, "mean_of_all_copies_eV": {"rev-vdW-DF2": 4.7, "r²SCAN+rVV10": 5.07, "optB88-vdW": 4.72, "RPBE": 5.82}, "in_rev-vdW-DF2": {"copies_by_their_bonds": {"Ir to 2 Ir and 2 Si": 4}, "bonds_to_the_slab_Å": {"Ir–Ir": "2.75 to 2.88", "Ir–Si": "2.33 to 2.37"}, "to_the_nearest_other_copy_Å": "3.57", "mean_bader_charge_e": -0.54, "work_function_eV": 3.58, "largest_move_of_a_slab_atom_Å": 0.33, "structure_Å": "Ir -1.94 5.42 1.50; C -2.90 6.90 2.85; C -1.52 6.82 3.25; C -1.25 5.47 3.66; C -2.47 4.72 3.55; C -3.50 5.60 3.05; Ir 2.75 2.44 1.50; C 1.16 2.94 2.92; C 2.13 4.01 2.91; C 3.37 3.49 3.41; C 3.18 2.10 3.72; C 1.81 1.77 3.43; Ir 1.87 11.39 1.50; C 2.55 11.44 3.66; C 1.33 10.69 3.55; C 0.31 11.58 3.04; C 0.91 12.87 2.85; C 2.28 12.79 3.25; Ir 6.56 8.40 1.50; C 4.96 8.91 2.92; C 5.61 7.74 3.43; C 6.98 8.06 3.72; C 7.17 9.45 3.42; C 5.93 9.98 2.91"}}, {"copies": 5, "per_nm²": 3.2, "each_further_copy_eV": {"rev-vdW-DF2": 6.45, "r²SCAN+rVV10": 6.99, "optB88-vdW": 6.35, "RPBE": 8.86, "range": "2.51 eV, 35% of their mean size (0.64 eV without RPBE)", "signs": "agree"}, "mean_of_all_copies_eV": {"rev-vdW-DF2": 5.05, "r²SCAN+rVV10": 5.45, "optB88-vdW": 5.05, "RPBE": 6.43}, "in_rev-vdW-DF2": {"copies_by_their_bonds": {"Ir to 2 Ir and 2 Si": 4, "Ir to 4 Ir and 2 Si": 1}, "bonds_to_the_slab_Å": {"Ir–Ir": "2.70 to 2.96", "Ir–Si": "2.27 to 2.66"}, "to_the_nearest_other_copy_Å": "3.12 to 3.31", "mean_bader_charge_e": -0.53, "work_function_eV": 3.46, "largest_move_of_a_slab_atom_Å": 0.48, "structure_Å": "Ir -2.05 5.70 1.53; C -1.62 5.84 3.79; C -3.01 5.56 3.57; C -3.56 6.64 2.80; C -2.52 7.61 2.58; C -1.32 7.10 3.20; Ir 6.52 8.61 1.44; C 6.76 8.62 3.75; C 5.44 8.21 3.41; C 4.82 9.25 2.64; C 5.76 10.34 2.54; C 6.96 9.94 3.22; Ir 1.88 11.24 1.58; C 0.39 11.84 3.14; C 1.70 12.20 3.60; C 2.47 10.99 3.74; C 1.62 9.89 3.37; C 0.33 10.41 3.04; Ir 5.30 4.67 1.57; C 5.21 4.63 3.90; C 5.10 3.31 3.35; C 6.29 3.04 2.60; C 7.14 4.20 2.70; C 6.49 5.15 3.54; Ir 0.22 2.04 1.04; C 0.44 3.51 2.69; C 1.56 2.60 2.69; C 1.06 1.28 2.97; C -0.36 1.37 3.14; C -0.74 2.74 2.97"}}, {"copies": 6, "per_nm²": 3.8, "each_further_copy_eV": {"rev-vdW-DF2": 7.23, "r²SCAN+rVV10": 7.76, "optB88-vdW": 7.09, "RPBE": 9.63, "range": "2.54 eV, 32% of their mean size (0.67 eV without RPBE)", "signs": "agree"}, "mean_of_all_copies_eV": {"rev-vdW-DF2": 5.41, "r²SCAN+rVV10": 5.84, "optB88-vdW": 5.39, "RPBE": 6.96}, "in_rev-vdW-DF2": {"copies_by_their_bonds": {"Ir to 2 Ir and 2 Si": 5, "Ir to 4 Ir and 2 Si": 1}, "bonds_to_the_slab_Å": {"Ir–Ir": "2.68 to 3.00", "Ir–Si": "2.26 to 2.67"}, "to_the_nearest_other_copy_Å": "2.96 to 3.16", "mean_bader_charge_e": -0.59, "work_function_eV": 3.5, "largest_move_of_a_slab_atom_Å": 0.55, "structure_Å": "Ir 6.52 8.66 1.44; C 6.28 10.66 2.32; C 7.51 10.13 2.85; C 7.20 8.99 3.65; C 5.78 8.82 3.64; C 5.21 9.83 2.79; Ir 10.75 5.46 1.56; C 9.59 4.94 3.41; C 8.89 5.87 2.58; C 9.66 7.10 2.56; C 10.79 6.92 3.40; C 10.78 5.58 3.89; Ir 0.73 7.89 1.53; C 2.05 8.60 3.34; C 2.67 7.64 2.49; C 1.91 6.42 2.58; C 0.82 6.66 3.48; C 0.89 8.01 3.92; Ir 4.97 4.81 1.79; C 4.95 3.52 3.66; C 3.94 4.50 3.83; C 4.57 5.78 3.89; C 5.97 5.59 3.76; C 6.21 4.20 3.58; Ir 7.45 -0.28 1.46; C 7.72 -0.05 3.79; C 6.35 -0.38 3.51; C 5.83 0.61 2.62; C 6.87 1.58 2.37; C 8.03 1.17 3.10; Ir 0.20 2.01 1.04; C -0.79 2.68 3.00; C -0.29 1.38 3.26; C 1.12 1.37 3.03; C 1.50 2.70 2.63; C 0.32 3.52 2.63"}}, {"copies": 7, "per_nm²": 4.4, "each_further_copy_eV": {"rev-vdW-DF2": 7.22, "r²SCAN+rVV10": 8.17, "optB88-vdW": 6.93, "RPBE": 8.98, "range": "2.05 eV, 26% of their mean size (1.24 eV without RPBE)", "signs": "agree"}, "mean_of_all_copies_eV": {"rev-vdW-DF2": 5.67, "r²SCAN+rVV10": 6.17, "optB88-vdW": 5.61, "RPBE": 7.25}, "in_rev-vdW-DF2": {"copies_by_their_bonds": {"Ir to 2 Ir and 2 Si": 4, "Ir to 4 Ir and 2 Si": 2, "Ir to 1 Si": 1}, "bonds_to_the_slab_Å": {"Ir–Ir": "2.66 to 3.05", "Ir–Si": "2.25 to 2.71"}, "to_the_nearest_other_copy_Å": "2.08 to 3.24", "contacts_of_bonding_length_between_copies": {"C–Ir": 2, "Ir–Ir": 1}, "mean_bader_charge_e": -0.51, "work_function_eV": 3.68, "largest_move_of_a_slab_atom_Å": 0.68, "structure_Å": "Ir 4.99 4.91 1.69; C 5.17 3.56 3.46; C 4.13 4.50 3.76; C 4.72 5.80 3.80; C 6.11 5.68 3.54; C 6.39 4.30 3.28; Ir 0.93 9.36 2.84; C 2.69 8.84 4.01; C 2.79 8.13 2.76; C 1.82 7.07 2.78; C 1.13 7.12 4.00; C 1.62 8.24 4.74; Ir 6.58 8.72 1.43; C 6.39 10.75 2.30; C 7.63 10.23 2.80; C 7.35 9.08 3.61; C 5.93 8.91 3.63; C 5.34 9.91 2.79; Ir 11.04 5.80 1.50; C 9.82 5.36 3.34; C 9.17 6.32 2.49; C 10.01 7.49 2.43; C 11.16 7.23 3.24; C 11.05 5.92 3.79; Ir 0.27 2.15 1.07; C 0.49 3.69 2.65; C 1.63 2.81 2.63; C 1.18 1.50 3.04; C -0.23 1.58 3.27; C -0.65 2.92 3.05; Ir -0.74 10.84 0.90; C 0.04 12.22 2.47; C -1.39 12.17 2.42; C -1.75 10.87 2.92; C -0.66 10.41 3.79; C 0.50 11.26 3.53; Ir 9.49 1.91 1.77; C 8.31 1.81 3.72; C 8.90 2.52 4.82; C 10.02 1.79 5.28; C 10.14 0.63 4.51; C 9.10 0.61 3.52"}}, {"copies": 8, "per_nm²": 5.1, "each_further_copy_eV": {"rev-vdW-DF2": 8.92, "r²SCAN+rVV10": 10.54, "optB88-vdW": 8.63, "RPBE": 10.57, "range": "1.94 eV, 20% of their mean size (1.91 eV without RPBE)", "signs": "agree"}, "mean_of_all_copies_eV": {"rev-vdW-DF2": 6.08, "r²SCAN+rVV10": 6.72, "optB88-vdW": 5.99, "RPBE": 7.67}, "in_rev-vdW-DF2": {"copies_by_their_bonds": {"Ir to 1 Ir and 2 Si": 3, "Ir to 4 Ir and 2 Si": 3, "Ir to 2 Ir and 2 Si": 1, "Ir to 4 Ir and 3 Si": 1}, "bonds_to_the_slab_Å": {"Ir–Ir": "2.67 to 2.97", "Ir–Si": "2.31 to 3.00"}, "to_the_nearest_other_copy_Å": "2.06 to 2.23", "contacts_of_bonding_length_between_copies": {"C–Ir": 6, "Ir–Ir": 3}, "mean_bader_charge_e": -0.48, "work_function_eV": 4.49, "largest_move_of_a_slab_atom_Å": 0.65, "structure_Å": "Ir 1.18 7.86 1.74; C 0.82 5.74 4.78; C 0.43 5.93 3.47; C -0.25 7.23 3.37; C -0.25 7.75 4.74; C 0.38 6.86 5.56; Ir 10.49 1.50 1.80; C 9.38 0.05 5.59; C 9.53 -0.29 4.28; C 8.88 0.72 3.42; C 8.22 1.62 4.40; C 8.54 1.23 5.67; Ir 4.85 5.20 1.74; C 3.73 3.59 3.45; C 3.71 5.04 3.61; C 4.34 5.27 4.91; C 4.76 4.06 5.43; C 4.40 3.02 4.53; Ir 9.76 10.81 1.74; C 8.97 8.71 3.40; C 8.29 10.00 3.31; C 8.24 10.50 4.68; C 8.87 9.59 5.50; C 9.35 8.49 4.71; Ir -0.19 2.08 0.88; C 0.12 1.33 2.88; C 0.24 2.77 2.94; C -1.01 3.26 3.44; C -1.85 2.17 3.80; C -1.21 0.97 3.36; Ir 3.72 7.99 0.79; C 4.49 8.12 3.73; C 4.56 8.98 2.55; C 3.24 9.51 2.37; C 2.33 8.89 3.35; C 3.20 8.08 4.19; Ir 8.54 4.98 0.89; C 7.52 3.84 2.43; C 8.84 4.17 2.87; C 8.90 5.60 2.99; C 7.58 6.08 2.74; C 6.59 4.94 2.82; Ir -0.88 11.11 0.87; C -0.82 10.44 3.01; C -0.01 11.59 2.72; C -0.96 12.64 2.48; C -2.24 12.26 3.10; C -2.14 10.88 3.47"}}], "denser_layers": "The search stopped once further copies bound over 3.5 eV more weakly than a lone one on PET-MAD. Beyond 7 in the cell further copies bind over 3.5 eV more weakly than a lone one in rev-vdW-DF2, so those rows are forced packings. A real layer may saturate well before that.", "whether_the_methods_agree_on_further_copies": {"margin_eV": 0.05, "on_each_member's_sign": {"agree": 8, "disagree": 0}, "on_each_pair's_order": {"agree": 21, "disagree": 6, "too_close_to_tell": 1}}, "run_times": ["a search for a fragment's layers with the learned potential PET-MAD (184 atoms): 3,982 s on 16 vCPUs (AMD EPYC).", "anneals by molecular dynamics, and relaxations with a learned potential, and not DFT, 8 runs (107 to 184 atoms): 106 to 168 s each on one shared H100.", "relaxations with a learned potential, and not DFT, 8 runs (107 to 184 atoms): 1 to 6 s each on one shared H100.", "rev-vdW-DF2 relaxation of a slab in our DFT code, 33 runs (96 to 184 atoms): 55 to 1,689 s each on 16 vCPUs (AMD EPYC, Intel Xeon).", "rev-vdW-DF2 single point on a slab in our DFT code, with a search for lower electronic states, 10 runs (96 to 184 atoms): 26 to 697 s each on 16 vCPUs (AMD EPYC).", "r²SCAN+rVV10 single point on a slab in our DFT code, with a search for lower electronic states, 9 runs (96 to 184 atoms): 161 to 363 s each on 16 vCPUs (AMD EPYC).", "optB88-vdW single point on a slab in our DFT code, with a search for lower electronic states, 9 runs (96 to 184 atoms): 31 to 109 s each on 16 vCPUs (AMD EPYC, Intel Xeon).", "RPBE single point on a slab in our DFT code, with a search for lower electronic states, 9 runs (96 to 184 atoms): 26 to 80 s each on 16 vCPUs (AMD EPYC)."]}